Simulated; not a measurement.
{"formula": "YHfSbO6", "space_group": "P-31c", "property": "Bader charges", "method": {"name": "r²SCAN, with Bader's analysis of the density", "program": "our DFT code", "known_error": "In our tests on over 100 crystals, our DFT code's and VASP's mean charges of an element differed by 0.01 e in the median, and by about 0.3 e at most, in perchlorates, where our DFT code's match a calculation with all the electrons."}, "notes": ["A Bader charge is not an oxidation state: in a salt it's usually smaller, and in an alloy it also counts how the atoms share the space.", "Our own script averages the atoms' charges, and gives any maximum of the density on a bond between two like atoms of a non-metal or metalloid to those atoms.", "The values leave out spin–orbit coupling.", "The remaining notes are on the crystal's structure and ground state.", "The gap in r²SCAN is typically 20 to 30% too narrow, by our tests."], "values": {"mean_charges_e": {"Y": 2.35, "Hf": 2.72, "Sb": 3.06, "O": -1.36}, "mean_basin_volumes_Å3": {"Y": 13.0, "Hf": 10.0, "Sb": 8.8, "O": 14.5}}, "structure": {"cell": {"a": 5.339, "c": 9.635}, "sites": [["Y", "2b", 0, 0, 0], ["Hf", "2c", "1/3", "2/3", 0.25], ["Sb", "2d", "2/3", "1/3", 0.25], ["O", "12i", 0.0139, 0.3627, 0.6369]], "relaxed_in": "r²SCAN", "starting_structure": "a calculated one from the Alexandria database"}, "ground_state": {"method": "r²SCAN", "program": "our DFT code", "energy_above_hull_meV_per_atom": 72, "magnetic_order": "none"}, "run_times": {"this_property": ["Our DFT code, r²SCAN single point with Bader charges (18 atoms, 196 k-points): 23 s on 4 vCPUs (AMD EPYC)."]}}